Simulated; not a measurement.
{"material": "amorphous Si₇₅Al₂₅ oxynitride with 49% N", "family": "silicate glasses and oxynitrides", "design": {"base": "Si", "second": "Al", "second_percent": 25, "third": null, "third_percent": 0, "fourth": null, "fourth_percent": 0, "nitrogen": 49}, "nominal_atomic_percent": {"Al": 9.98, "N": 29.45, "O": 30.65, "Si": 29.93}, "method": "One cell of this glass, which learned potentials quenched from the melt and DFT then relaxed. One cell's values scatter about the glass's. Springs kept the hot anions from pairing. So fast a quench leaves more disorder than a real glass has, and the composition may really crystallise or unmix. VASP then calculated the cells in r²SCAN+rVV10 at one k-point, without spin. A learned potential proposes how the ions follow a strain or a field, and directions in which it slides are pinned. That can leave one cell's modulus a fifth too high. The moduli are Voigt's averages, an upper bound. Neighbours are counted within 1.32 times the cation's usual distance to its three nearest anions, and their means are over the cations. The mean bond length averages each kind of bond's median. The formation energy is from the elements' crystals and molecules, with no correction. The electrons' responses are plain r²SCAN's. The spectrum is of independent electrons on a finer mesh, with the empty bands raised by HSE06's shift. Tauc's line is fitted where α is 30,000 to 200,000 per cm, and no gap is given where it ends well below the cells' lowest transitions. The index is at 633 nm, from ε∞ in a finite field, with that spectrum's dispersion.", "check_against_measurements": {"summary": "Against measurements on dense films and bulk glasses of oxides and oxynitrides, this method's mean error, and its root-mean-square error in a change, were: density 1% low and 5% (45 cases); Young's modulus 18% low and 21% (29 cases); index 1% high and 3% (34 cases); dielectric constant κ 3% low and 37% (76 cases); Tauc gap 13% low and 23% (31 cases, and 1 with no value). Over amorphous materials of all sorts, they were 1% high and 2% for 50 bond lengths, and 1% high and 13% for 53 coordination numbers. No formation energy or thermal conductivity was compared.", "properties": {"density": {"bar": "met", "least_change_taken_as_resolved": "12%"}, "Young's modulus": {"bar": "missed, with an error in a change of 21% (23% among films), against a bar of 11% and 64% for predicting no change", "least_change_taken_as_resolved": "26%"}, "refractive index": {"bar": "missed, with an error in a change of 4.1% among films, against a bar of 3.5% and 19% for predicting no change", "least_change_taken_as_resolved": "7%"}, "dielectric constant κ": {"bar": "missed, with an error in a change of 37% (45% among films), against a bar of 15% and 90% for predicting no change", "least_change_taken_as_resolved": "45%"}, "Tauc gap": {"bar": "missed, with an error in a change of 23%, against a bar of 9% and 39% for predicting no change", "least_change_taken_as_resolved": "26%"}, "mean bond length": {"bar": "missed, with an error in a change of 2.7% among films, against a bar of 2% and 22% for predicting no change", "least_change_taken_as_resolved": "4%"}, "mean coordination number": {"bar": "missed, with an error in a change of 13% (15% among films), against a bar of 10% and 69% for predicting no change", "least_change_taken_as_resolved": "17%"}}}, "atoms_in_the_cell": {"Al": 11, "N": 29, "O": 31, "Si": 29}, "density_g_per_cm3": 2.831, "youngs_modulus_gpa": 171.799, "mean_coordination": 4.025, "mean_bond_length_angstrom": 1.734, "formation_energy_ev_per_atom": -2.038, "bulk_modulus_gpa": 114.415, "shear_modulus_gpa": 68.734, "failures": [], "structure_from_the_learned_potential": {"cubic_cell_side_angstrom": 10.577, "positions_angstrom": {"Al": [[0.905, 3.312, 0.964], [2.266, 0.436, 0.367], [4.689, 0.446, 2.87], [7.902, 6.059, 8.409], [7.865, 7.839, 2.182], [5.026, 6.945, 7.345], [3.461, 3.731, 6.86], [2.756, 7.442, 3.396], [10.461, 5.278, 9.018], [0.022, 0.848, 5.65], [8.816, 3.44, 7.292]], "N": [[5.21, 2.208, 3.082], [9.1, 0.083, 4.872], [1.434, 8.699, 3.12], [8.608, 5.074, 9.901], [1.977, 2.193, 0.054], [7.68, 4.827, 7.091], [6.816, 0.527, 9.836], [3.092, 7.186, 9.914], [0.334, 0.757, 7.516], [5.969, 6.635, 5.832], [5.07, 9.096, 9.656], [3.224, 4.795, 10.41], [8.39, 2.616, 3.605], [7.306, 2.992, 1.014], [4.731, 2.496, 0.292], [7.416, 8.588, 0.502], [5.462, 6.548, 0.452], [9.959, 2.333, 1.254], [4.402, 10.521, 4.659], [1.558, 0.686, 4.504], [9.004, 2.545, 8.933], [6.327, 7.195, 3.004], [8.401, 0.401, 1.638], [9.158, 8.192, 3.455], [6.764, 9.099, 4.762], [2.38, 9.939, 9.402], [3.834, 2.327, 5.688], [10.493, 4.296, 4.728], [6.567, 1.37, 5.371]], "O": [[7.853, 5.187, 4.427], [6.562, 3.27, 9.107], [1.444, 5.714, 8.423], [10.098, 0.201, 9.988], [6.001, 9.895, 7.139], [9.566, 6.835, 8.305], [3.292, 6.515, 2.073], [10.134, 7.07, 1.361], [6.492, 7.121, 8.65], [0.754, 0.051, 1.592], [2.697, 0.004, 6.797], [0.801, 8.738, 7.511], [9.055, 8.346, 6.221], [5.803, 10.355, 1.763], [9.726, 4.774, 2.5], [1.656, 3.88, 2.459], [7.88, 6.03, 1.563], [4.042, 5.471, 7.76], [0.245, 4.869, 0.227], [4.879, 1.159, 8.515], [5.513, 4.602, 2.174], [3.223, 3.113, 8.458], [3.784, 8.154, 7.603], [0.373, 6.55, 6.095], [3.044, 0.144, 2.1], [5.734, 3.99, 5.294], [1.047, 6.378, 3.436], [2.158, 4.533, 6.025], [10.372, 4.291, 7.44], [9.179, 2.263, 6.03], [4.08, 7.795, 4.416]], "Si": [[10.272, 7.669, 7.036], [9.404, 5.603, 0.931], [7.062, 10.259, 0.769], [8.976, 4.179, 3.947], [2.917, 5.744, 8.987], [5.887, 10.354, 5.539], [3.765, 6.246, 0.593], [5.611, 3.054, 1.682], [8.515, 9.05, 4.823], [6.792, 5.174, 5.704], [0.643, 4.948, 6.171], [5.293, 2.488, 4.797], [3.287, 3.124, 10.074], [5.727, 10.339, 8.675], [7.928, 3.449, 10.0], [8.178, 1.502, 4.925], [3.113, 0.79, 5.43], [0.077, 7.705, 2.844], [6.145, 7.856, 10.178], [3.495, 8.622, 9.145], [0.717, 4.783, 3.316], [5.777, 1.933, 9.646], [8.425, 2.136, 1.969], [9.97, 1.24, 8.777], [5.716, 7.664, 4.476], [6.213, 6.004, 1.872], [9.945, 0.669, 0.971], [1.665, 10.365, 3.037], [1.583, 10.145, 7.877]]}}, "structure_relaxed_by_dft": {"cubic_cell_side_angstrom": 10.57, "positions_angstrom": {"Al": [[0.906, 3.303, 0.964], [2.259, 0.421, 0.367], [4.682, 0.442, 2.863], [7.903, 6.062, 8.404], [7.872, 7.823, 2.174], [5.021, 6.941, 7.333], [3.476, 3.744, 6.842], [2.754, 7.424, 3.417], [10.463, 5.28, 9.013], [0.02, 0.871, 5.65], [8.817, 3.436, 7.283]], "N": [[5.214, 2.202, 3.079], [9.102, 0.089, 4.865], [1.44, 8.691, 3.132], [8.602, 5.072, 9.897], [1.953, 2.175, 0.026], [7.681, 4.823, 7.095], [6.799, 0.525, 9.824], [3.092, 7.17, 9.902], [0.337, 0.765, 7.518], [5.989, 6.645, 5.833], [5.057, 9.081, 9.643], [3.213, 4.783, 10.409], [8.367, 2.62, 3.602], [7.293, 2.994, 1.005], [4.716, 2.491, 0.294], [7.414, 8.58, 0.496], [5.454, 6.539, 0.453], [9.957, 2.323, 1.266], [4.394, 10.513, 4.653], [1.554, 0.696, 4.503], [8.99, 2.545, 8.929], [6.331, 7.193, 3.004], [8.381, 0.405, 1.642], [9.152, 8.184, 3.454], [6.765, 9.106, 4.75], [2.365, 9.918, 9.397], [3.836, 2.331, 5.684], [10.5, 4.275, 4.73], [6.56, 1.376, 5.375]], "O": [[7.867, 5.194, 4.432], [6.538, 3.263, 9.091], [1.449, 5.71, 8.4], [10.076, 0.195, 9.993], [6.003, 9.894, 7.135], [9.568, 6.839, 8.31], [3.298, 6.525, 2.08], [10.128, 7.066, 1.358], [6.49, 7.114, 8.645], [0.75, 0.039, 1.597], [2.701, 0.015, 6.798], [0.808, 8.732, 7.489], [9.043, 8.35, 6.222], [5.787, 10.345, 1.747], [9.728, 4.762, 2.498], [1.671, 3.868, 2.454], [7.878, 6.022, 1.568], [4.057, 5.457, 7.752], [0.245, 4.856, 0.221], [4.848, 1.152, 8.512], [5.501, 4.599, 2.177], [3.212, 3.131, 8.438], [3.771, 8.142, 7.585], [0.356, 6.542, 6.084], [3.039, 0.143, 2.094], [5.735, 4.0, 5.291], [1.059, 6.366, 3.43], [2.177, 4.553, 6.003], [10.374, 4.279, 7.441], [9.177, 2.265, 6.021], [4.083, 7.781, 4.431]], "Si": [[10.261, 7.668, 7.031], [9.399, 5.594, 0.938], [7.056, 10.248, 0.764], [8.976, 4.17, 3.95], [2.922, 5.724, 8.977], [5.883, 10.351, 5.534], [3.755, 6.236, 0.596], [5.603, 3.053, 1.68], [8.512, 9.053, 4.817], [6.799, 5.18, 5.707], [0.654, 4.944, 6.172], [5.292, 2.497, 4.791], [3.269, 3.112, 10.057], [5.709, 10.329, 8.67], [7.91, 3.451, 9.984], [8.169, 1.5, 4.915], [3.11, 0.795, 5.426], [0.083, 7.7, 2.844], [6.136, 7.847, 10.171], [3.481, 8.608, 9.129], [0.734, 4.766, 3.323], [5.757, 1.928, 9.638], [8.412, 2.143, 1.965], [9.983, 1.254, 8.792], [5.721, 7.666, 4.474], [6.199, 6.002, 1.875], [9.93, 0.66, 0.988], [1.664, 10.358, 3.043], [1.58, 10.142, 7.871]]}}, "run_times": ["melt and quench on the learned potential PET-MAD-S 1.6 (with VASP's single points, to correct its pressure), 6 runs (98 to 103 atoms): 5,705 to 6,032 s each on 4 vCPUs (AMD EPYC).", "r²SCAN+rVV10 relaxation in VASP, 6 runs (98 to 103 atoms): 199 to 409 s each on 16 vCPUs (AMD EPYC, Intel Xeon).", "r²SCAN response to a field in VASP, 4 runs (100 to 103 atoms): 661 to 1,029 s each on 16 vCPUs (AMD EPYC).", "r²SCAN+rVV10 force constants in VASP, 4 runs (100 to 103 atoms): 535 to 677 s each on 16 vCPUs (AMD EPYC).", "r²SCAN+rVV10 elastic constants in VASP, 6 runs (98 to 103 atoms): 581 to 805 s each on 16 vCPUs (AMD EPYC).", "HSE06 levels in VASP, 4 runs (100 to 103 atoms): 94 to 115 s each on 16 vCPUs (AMD EPYC, Intel Xeon).", "r²SCAN optical spectrum in VASP, 4 runs (100 to 103 atoms): 348 to 487 s each on 16 vCPUs (AMD EPYC, Intel Xeon)."]}